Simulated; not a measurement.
{"formula": "CuAlSnSe4", "space_group": "I-4", "property": "quasiparticle band gap", "method": {"name": "G₀W₀ from r²SCAN with the DFT code's correction for the incomplete basis, without phonons or spin–orbit coupling, but for the values that name the coupling", "program": "The DFT code, with the basis correction from", "known_error": "In our tests on 40 compounds of Cu, G₀W₀ from r²SCAN with the basis correction and the self-energy's diagonal alone missed 26 measured band gaps by 0.3 eV on average (by 14% in the median) and by 0.8 at worst, and was too wide in 6 and too narrow in 20. It lay from 0.19 eV below to 0.78 eV above the 14 measured optical gaps, which excitons can lower, and differed from them by 7% in the median. Spin–orbit coupling was included in those tests."}, "notes": ["For the gap with spin–orbit coupling, each band edge is moved as the coupling moves it in r²SCAN."], "values": {"band_gap_eV": 1.71, "gap_type": "direct", "valence_top_at": "Γ", "conduction_bottom_at": "Γ", "least_direct_gap_eV": 1.71, "numerical_error_eV": 0.25, "quasiparticle_weight_at_valence_top": 0.71, "quasiparticle_weight_at_conduction_bottom": 0.78, "gap_between_the_same_states_in_r²SCAN_eV": 0.93, "gap_between_the_same_states_with_bare_exchange_eV": 8.5, "band_gap_with_spin_orbit_eV": 1.67, "least_direct_gap_with_spin_orbit_eV": 1.67}, "measured": ["Measured on CuAlSnSe4 (tetragonal): band gap 1.9 eV."], "structure": {"cell": {"a": 5.561, "c": 11.12}, "sites": [["Cu", "2a", 0, 0, 0], ["Al", "2b", 0, 0, 0.5], ["Sn", "2c", 0, 0.5, 0.25], ["Se", "8g", 0.2257, 0.2719, 0.6244]], "relaxed_in": "r²SCAN+rVV10", "starting_structure": "a calculated one from the Materials Project"}, "ground_state": {"method": "r²SCAN+rVV10", "program": "dft", "energy_above_hull_meV_per_atom": 11, "band_gap_eV": 0.91, "band_gap_with_spin_orbit_eV": 0.87, "magnetic_order": "none"}, "notes_on_the_results": {"notes": ["G₀W₀ starts from r²SCAN without rVV10, whose gap on this structure is 0.93 eV.", "On 75 k-points, with the screening and the empty bands cut off at 100 eV, G₀W₀'s gap is an unconverged 1.44 eV between the final edge states. Extrapolating the mesh, from 32 and 75 points, changes that by +0.04 eV. The DFT code's own correction for the incomplete basis, taken from two further runs on that finer mesh, one without it and one with it and with the program's own choice of bands and screening cutoff, changes it by +0.23 eV. The numerical error is about ±0.25 eV, mostly from the basis. The basis's share of that error isn't measured for this crystal, but is taken as 40% of the correction, and at least 0.25 eV.", "The compact d levels of Cu converge very slowly with the basis in GW, so where they form a band edge, the gap rests on the DFT code's correction for that basis, and may be off by a few tenths of an eV.", "As is usual, this G₀W₀ takes only the self-energy's diagonal, and linearises the quasiparticle equation. The weights Z are from the runs without the basis correction.", "The DFT code gives the quasiparticle levels and their correction for the basis, and our own scripts extrapolate them in k-points and interpolate them onto a denser mesh of k-points."]}, "run_times": {"this_property": ["G₀W₀@r²SCAN quasiparticle energies with their ground state (7 atoms, 32 k-points, 440 bands, 100 eV screening cutoff): 46 s on 4 vCPUs (Intel Xeon).", "G₀W₀@r²SCAN quasiparticle energies with their ground state (7 atoms, 75 k-points, 440 bands, 100 eV screening cutoff): 36 s on 16 vCPUs (Intel Xeon).", "r²SCAN+rVV10 single point with band energies (7 atoms, 128 k-points, bands at 12 k-points): 12 s on 4 vCPUs (Intel Xeon 6975P-C).", "G₀W₀@r²SCAN quasiparticle energies without the basis correction, with their ground state (7 atoms, 75 k-points, 440 bands, 100 eV screening cutoff): 83 s on 4 vCPUs (Intel Xeon).", "G₀W₀@r²SCAN quasiparticle energies with the basis correction, with their ground state (7 atoms, 75 k-points, 280 bands, 100 eV screening cutoff): 82 s on 4 vCPUs (Intel Xeon).", "r²SCAN single point, 2 runs (7 atoms): 9 s (4×4×4 k-mesh) and 14 s (245 k-points) on 4 vCPUs (AMD EPYC).", "r²SCAN single point with band energies, 2 runs (7 atoms, 128 k-points): 9 s (bands at 3 k-points) and 23 s (bands at 126 k-points) on 4 vCPUs (AMD EPYC).", "r²SCAN+SOC single point with band energies (7 atoms, 5×5×5 k-mesh, with a search for the band edges over many further k-points): 7 s on 16 vCPUs (AMD EPYC).", "Together these used 30 vCPU-minutes."]}}